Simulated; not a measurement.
{"material": "amorphous SiO₂/largely crystalline HfO₂ with an oxide layer of 50% Yb and 50% Zr, at 3.6×10¹⁴ cations/cm²", "family": "thinner and thicker dipole layers between amorphous silica and largely crystalline hafnia", "design": {"dopant": "Zr", "codopant": "Yb", "share": 50, "cations": 4}, "added_cations_1e14_per_cm2": {"Yb": 1.81, "Zr": 1.81}, "method": "Learned potentials made this structure. NEP89 quenched the two films, and PET-MAD relaxed them, and then, with every mass set to 25 u, melted the middle of the stack at 5000 K, held it at 3200 K for 4.5 ps, cooled it to 1400 K in 9 ps and then to 100 K, and relaxed it. r²SCAN in VASP at 420 eV (PAW, Γ point, dipole correction) then relaxed it for up to 12 steps, towards 0.12 eV/Å. Atoms tagged 0 stayed where the potentials put them, and those tagged 2 moved as one body. A threshold shift is the vacuum step of a blank, which is the same stack with a layer of HfO₂, less this stack's. The learned potential is poor for open 4f shells, so it melted Lu in place of Yb, and only the DFT relaxation tells the two apart. There Yb is trivalent, with its 4f electrons held in the core, so their levels are left out of the gap. Our DFT code has no PAW file of Eu, Gd or Yb with 4f in the core, so VASP calculated these cells. The undoped ones are our DFT code's. The blank's layer has as many cations as this one. What HSE06 adds to the blank is taken from a blank with eight. No cell was tested for whether bonds still join the silica to the hafnia.", "check_against_measurements": "At this dose the method failed its check. With La, Al and Y, mean shifts from the blank were 0.165 V off, where predicting no shift gives 0.166, though the three came out in the measured order. From the stack with no layer, which wasn't the check's zero, they were 0.05 V off. The measured values were interpolated or scaled from other doses, and the other elements and quantities are unchecked at this one. No measured shift was compared for Yb. No measured shift was compared for Zr.", "limits": "There is no silicon channel, gate metal or fixed charge, and the layer was put at the interface by hand. The potentials have no explicit long-range electrostatics. PET-MAD's energies favour large dipoles more than r²SCAN's do, so it probably exaggerates differences between layers. The slab's free faces can set its gap. The melt's height is fixed by an assumed volume for each oxide, which the added thickness mostly repeats.", "note": "This is one small glass. Its step scatters from glass to glass by 0.6 to 1.2 V, depending on the layer, so only the mean of many is a prediction. A state's shares are of its weight inside VASP's PAW spheres, and another division would give other shares.", "zero_of_the_shifts": "The blank only adds HfO₂ to HfO₂, which should shift nothing, yet its vacuum step lies 0.21 ± 0.05 V from that of the stack with no layer, for an unknown cause. So the zero of these shifts is unsure by about that much, and those from the blank were mostly more negative than the measured ones. This layer's mean shift is negative from the blank and positive from the stack with no layer, so the calculation doesn't show which way it moves a threshold.", "threshold_shift_of_all_cells_V": {"mean": -0.121, "standard_error": 0.069, "cells": 128, "mean_from_the_stack_with_no_layer": 0.092}, "r2SCAN": {"vacuum_step_hafnia_less_silica_eV": -0.846, "slab_gap_eV": 4.63, "highest_filled_state_shares": {"O": 0.9, "Si": 0.0, "Hf": 0.05, "Yb": 0.04, "Zr": 0.0}, "lowest_empty_state_shares": {"O": 0.12, "Si": 0.0, "Hf": 0.82, "Yb": 0.01, "Zr": 0.05}, "threshold_shift_V": -0.077, "largest_force_left_eV_per_angstrom": 0.208, "dopants": {"Yb": {"effective_coordination_number": 4.98, "oxygen_bond_angstrom": 2.175, "share_of_its_oxygens_on_Si": 0.56, "share_of_its_oxygens_on_Hf": 0.56}, "Zr": {"effective_coordination_number": 4.31, "oxygen_bond_angstrom": 2.03, "share_of_its_oxygens_on_Si": 0.33, "share_of_its_oxygens_on_Hf": 0.44}}, "Si_O_Si_bridges": 43, "oxygens_on_one_Si": 10, "O_O_bonds": 0}, "structure_from_the_learned_potentials": {"cell_angstrom": [10.5, 10.5, 28.0], "elements": "O O Si Si Si O O O Si O O Si O O Si O Si O Si Si O O O O O Si O Si O O O O Si O Si Si O O Si O O O O Si O O O O O O Si O O Si O O O O O O Si O Si O Si Si O O O Si Si O O O O O O O Hf O O Hf O Hf O Hf Hf O Hf O Hf Hf O O Hf O O O Hf O O O O O O Hf O O Hf O O Hf O O Hf O Hf O Hf O Hf Hf Hf O Hf O Hf O O O Hf O O O O O O O O O Hf O O Hf O Yb O O Yb O O Zr O O Zr", "tags": "11100011100110011011101000011110000000100010011110101111001111101011100022111121112122111221121122212221122111211111211112212211121212112211111211111111111", "positions_angstrom": [[3.811, 0.834, 10.338], [9.214, 0.932, 10.52], [0.538, 6.5, 11.084], [5.177, 0.056, 6.886], [10.236, 8.836, 7.272], [8.065, 0.122, 8.586], [3.536, 3.726, 12.191], [1.874, 9.816, 10.283], [7.876, 1.875, 10.729], [1.141, 4.42, 7.666], [4.697, 5.555, 5.706], [10.484, 4.537, 13.392], [8.434, 1.852, 14.873], [2.021, 5.082, 5.301], [1.091, 3.98, 6.1], [1.275, 7.788, 11.793], [4.486, 9.252, 13.672], [6.965, 6.523, 6.849], [9.051, 10.031, 9.695], [6.052, 3.711, 9.286], [1.048, 6.294, 9.527], [5.476, 10.496, 8.449], [7.913, 6.824, 9.192], [4.266, 1.364, 6.487], [8.49, 2.088, 6.857], [3.159, 6.142, 5.832], [2.283, 10.496, 5.516], [5.259, 1.002, 9.673], [8.837, 4.378, 13.686], [1.455, 1.972, 10.319], [5.526, 4.391, 10.648], [9.384, 10.019, 6.476], [2.674, 8.983, 6.03], [4.204, 9.258, 6.607], [2.622, 1.268, 6.5], [8.585, 3.684, 6.513], [8.774, 4.814, 7.693], [2.877, 6.382, 7.419], [2.282, 0.795, 9.678], [6.706, 0.15, 6.28], [2.934, 7.616, 5.148], [1.292, 8.655, 6.861], [1.404, 10.474, 12.806], [8.154, 0.487, 7.007], [1.854, 2.555, 5.921], [8.28, 9.004, 10.664], [3.092, 4.845, 9.656], [5.399, 0.069, 13.627], [7.559, 3.123, 9.671], [9.471, 7.399, 7.08], [3.99, 4.796, 11.019], [7.084, 4.106, 5.922], [6.789, 7.033, 11.549], [8.011, 2.978, 13.69], [6.484, 1.0, 10.736], [5.397, 7.87, 13.635], [10.009, 3.853, 5.667], [5.543, 4.683, 8.069], [3.504, 9.077, 12.39], [9.451, 6.779, 11.238], [8.089, 7.398, 10.684], [4.234, 6.234, 11.768], [1.976, 9.283, 11.83], [2.164, 1.002, 8.059], [5.607, 6.615, 12.566], [2.068, 5.464, 8.482], [0.472, 3.033, 13.543], [5.176, 2.428, 8.935], [0.556, 5.624, 14.431], [8.352, 6.4, 7.712], [6.032, 5.204, 6.596], [10.206, 9.215, 8.853], [9.353, 3.364, 21.208], [1.847, 10.224, 20.589], [9.872, 1.781, 19.027], [4.829, 1.769, 15.935], [3.651, 9.225, 15.097], [8.52, 7.344, 14.904], [3.29, 8.625, 21.037], [6.754, 9.358, 15.586], [5.358, 9.285, 18.035], [7.713, 9.37, 17.335], [9.932, 8.708, 22.852], [5.795, 3.704, 19.811], [1.878, 1.63, 22.514], [3.059, 1.588, 20.851], [6.43, 0.844, 15.179], [4.993, 5.749, 19.911], [4.395, 3.269, 14.076], [4.107, 3.406, 21.004], [8.664, 1.445, 21.003], [0.725, 0.103, 18.593], [2.726, 10.452, 17.324], [6.788, 4.78, 21.748], [5.897, 10.478, 19.96], [4.768, 3.767, 18.042], [9.744, 7.058, 20.966], [7.19, 7.771, 22.779], [5.915, 6.644, 21.827], [3.037, 1.866, 14.1], [9.858, 10.199, 20.712], [1.482, 3.58, 20.714], [1.959, 8.676, 22.668], [6.868, 1.984, 20.186], [4.604, 1.432, 19.192], [0.604, 6.951, 22.427], [1.701, 6.84, 20.729], [2.04, 1.778, 19.06], [5.884, 7.394, 18.862], [2.246, 6.884, 16.937], [1.87, 5.055, 22.737], [3.628, 1.952, 17.535], [9.733, 3.641, 17.172], [8.172, 2.432, 12.194], [9.242, 1.696, 16.833], [10.076, 6.617, 17.24], [8.698, 5.268, 20.969], [0.813, 8.926, 15.205], [0.824, 3.471, 18.661], [7.306, 5.012, 16.133], [1.057, 6.803, 18.709], [3.001, 5.201, 21.028], [0.49, 3.413, 22.408], [9.505, 10.147, 17.404], [8.36, 8.568, 21.374], [9.874, 1.448, 22.696], [3.541, 8.587, 17.132], [10.176, 5.149, 19.277], [7.556, 4.557, 19.168], [7.357, 10.361, 21.372], [3.529, 5.182, 17.139], [9.894, 5.238, 22.749], [7.308, 0.936, 17.121], [5.374, 8.416, 20.59], [7.381, 6.897, 20.334], [3.307, 8.015, 19.091], [3.92, 6.791, 22.089], [4.286, 0.049, 21.275], [2.366, 5.137, 18.96], [2.269, 3.453, 17.152], [8.577, 5.27, 17.608], [7.463, 9.186, 19.306], [4.909, 6.83, 16.998], [0.666, 10.298, 22.302], [0.615, 5.095, 11.935], [1.822, 2.143, 12.329], [0.75, 8.685, 18.649], [7.442, 7.243, 17.491], [1.83, 0.209, 15.051], [3.857, 4.648, 15.29], [6.392, 2.788, 13.999], [6.721, 6.716, 15.344], [6.059, 5.539, 13.676], [0.664, 1.248, 16.622], [10.458, 7.245, 15.361]]}, "structure_after_r2SCAN": {"cell_angstrom": [10.5, 10.5, 28.0], "elements": "O O Si Si Si O O O Si O O Si O O Si O Si O Si Si O O O O O Si O Si O O O O Si O Si Si O O Si O O O O Si O O O O O O Si O O Si O O O O O O Si O Si O Si Si O O O Si Si O O O O O O O Hf O O Hf O Hf O Hf Hf O Hf O Hf Hf O O Hf O O O Hf O O O O O O Hf O O Hf O O Hf O O Hf O Hf O Hf O Hf Hf Hf O Hf O Hf O O O Hf O O O O O O O O O Hf O O Hf O Yb O O Yb O O Zr O O Zr", "tags": "11100011100110011011101000011110000000100010011110101111001111101011100022111121112122111221121122212221122111211111211112212211121212112211111211111111111", "positions_angstrom": [[3.798, 0.805, 10.336], [9.237, 0.976, 10.489], [0.535, 6.582, 11.06], [5.177, 0.056, 6.886], [10.236, 8.836, 7.272], [8.065, 0.122, 8.586], [3.515, 3.891, 12.156], [1.752, 9.932, 10.252], [7.884, 1.905, 10.677], [1.141, 4.42, 7.666], [4.697, 5.555, 5.706], [10.416, 4.694, 13.355], [8.331, 2.093, 14.782], [2.021, 5.082, 5.301], [1.091, 3.98, 6.1], [1.186, 7.919, 11.781], [4.391, 9.479, 13.564], [6.965, 6.523, 6.849], [9.074, 10.059, 9.691], [6.031, 3.718, 9.283], [1.076, 6.339, 9.521], [5.476, 10.496, 8.449], [7.925, 6.864, 9.181], [4.266, 1.364, 6.487], [8.49, 2.088, 6.857], [3.159, 6.142, 5.832], [2.283, 10.496, 5.516], [5.246, 1.0, 9.678], [8.755, 4.58, 13.531], [1.517, 2.127, 10.266], [5.541, 4.456, 10.633], [9.384, 10.019, 6.476], [2.674, 8.983, 6.03], [4.204, 9.258, 6.607], [2.622, 1.268, 6.5], [8.585, 3.684, 6.513], [8.774, 4.814, 7.693], [2.877, 6.382, 7.419], [2.272, 0.875, 9.676], [6.706, 0.15, 6.28], [2.934, 7.616, 5.148], [1.292, 8.655, 6.861], [1.361, 10.679, 12.739], [8.154, 0.487, 7.007], [1.854, 2.555, 5.921], [8.325, 9.047, 10.686], [3.107, 4.858, 9.617], [5.258, 0.333, 13.524], [7.542, 3.125, 9.601], [9.471, 7.399, 7.08], [4.009, 4.906, 10.966], [7.084, 4.106, 5.922], [6.765, 7.139, 11.503], [7.944, 3.174, 13.554], [6.498, 1.016, 10.714], [5.339, 8.115, 13.499], [10.009, 3.853, 5.667], [5.543, 4.683, 8.069], [3.415, 9.217, 12.3], [9.438, 6.792, 11.226], [8.092, 7.448, 10.668], [4.207, 6.394, 11.622], [1.876, 9.433, 11.798], [2.164, 1.002, 8.059], [5.532, 6.807, 12.48], [2.068, 5.464, 8.482], [0.366, 3.178, 13.557], [5.121, 2.444, 8.976], [0.446, 5.828, 14.36], [8.352, 6.4, 7.712], [6.032, 5.204, 6.596], [10.206, 9.215, 8.853], [9.245, 3.73, 21.012], [1.739, 10.591, 20.394], [9.756, 2.146, 18.895], [4.798, 2.126, 15.802], [3.544, 9.458, 14.974], [8.405, 7.59, 14.712], [3.182, 8.991, 20.842], [6.693, 9.644, 15.426], [5.271, 9.617, 17.842], [7.605, 9.681, 17.197], [9.824, 9.074, 22.657], [5.7, 4.073, 19.651], [1.77, 1.996, 22.319], [2.951, 1.954, 20.656], [6.35, 1.106, 15.035], [4.89, 6.108, 19.749], [4.341, 3.485, 14.05], [3.999, 3.773, 20.808], [8.556, 1.812, 20.808], [0.618, 0.445, 18.454], [2.663, 10.821, 17.116], [6.68, 5.147, 21.553], [5.788, 10.831, 19.784], [4.64, 4.12, 17.904], [9.636, 7.424, 20.771], [7.082, 8.137, 22.584], [5.807, 7.011, 21.632], [2.916, 2.139, 14.076], [9.75, 10.566, 20.517], [1.375, 3.946, 20.519], [1.851, 9.042, 22.472], [6.753, 2.35, 20.002], [4.481, 1.763, 19.004], [0.496, 7.317, 22.232], [1.593, 7.206, 20.534], [1.927, 2.135, 18.878], [5.759, 7.74, 18.691], [2.153, 7.203, 16.782], [1.762, 5.422, 22.542], [3.525, 2.312, 17.361], [9.606, 3.957, 17.036], [8.181, 2.531, 12.112], [9.113, 2.01, 16.745], [9.962, 6.977, 17.066], [8.59, 5.634, 20.773], [0.66, 9.236, 15.102], [0.711, 3.819, 18.487], [7.187, 5.305, 16.018], [0.944, 7.136, 18.519], [2.893, 5.567, 20.833], [0.382, 3.779, 22.213], [9.375, 10.482, 17.376], [8.252, 8.934, 21.179], [9.766, 1.814, 22.5], [3.407, 8.92, 16.996], [10.064, 5.51, 19.1], [7.449, 4.922, 18.994], [7.249, 10.727, 21.176], [3.417, 5.525, 16.973], [9.786, 5.605, 22.553], [7.189, 1.22, 16.977], [5.266, 8.782, 20.395], [7.272, 7.263, 20.16], [3.281, 8.328, 18.934], [3.812, 7.158, 21.894], [4.178, 0.415, 21.08], [2.248, 5.497, 18.78], [2.15, 3.796, 16.998], [8.479, 5.606, 17.44], [7.343, 9.515, 19.15], [4.801, 7.162, 16.834], [0.558, 10.664, 22.106], [0.643, 5.165, 11.907], [1.764, 2.41, 12.27], [0.813, 9.038, 18.399], [7.339, 7.567, 17.336], [1.692, 0.505, 14.963], [3.766, 4.919, 15.171], [6.32, 3.001, 13.809], [6.594, 7.02, 15.23], [5.914, 5.755, 13.634], [0.517, 1.55, 16.515], [10.334, 7.527, 15.163]]}, "run_times": ["melt and quench of 2 cells with the learned potential PET-MAD, 64 runs (155 atoms): 2,494 to 3,785 s each on 4 vCPUs (AMD EPYC, Intel Xeon).", "r²SCAN relaxation in VASP, 128 runs (155 atoms): 905 to 5,719 s each on 16 vCPUs (AMD EPYC, Intel Xeon).", "HSE06 single point in VASP, 4 runs (155 atoms): 1,157 to 1,692 s each on 16 vCPUs (AMD EPYC, Intel Xeon)."]}